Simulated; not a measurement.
{"formula": "HfNi9Ga2", "space_group": "P4/mmm", "property": "plasma frequency and Fermi velocity", "method": {"name": "r²SCAN", "program": "The DFT code and BoltzTraP2 26.3.1", "known_error": "In our tests on 28 metals, its plasma frequencies missed the measured ones by 13% in the median and were mostly too high, most of all in the magnets Fe and FeSn, at 1.7 and 2.6 times the measured."}, "notes": ["BoltzTraP2 interpolated the bands from 164 irreducible k-points. The sums over the Fermi surface are at 300 K, without spin–orbit coupling. The plasma frequency is Drude's, unscreened. All electrons are taken to have one mean free path λ, which isn't calculated. Correlations that make electrons heavier are left out.", "These are the figures of the magnetic order that is given, and can change much with that order.", "The remaining notes are on the crystal's structure and ground state.", "r²SCAN can give a metal moments that are too large, or that the real one lacks, and can choose the wrong order."], "caution": "The crystal's structure or ground state is in some doubt; see the notes after the results.", "structure": {"cell": {"a": 3.613, "c": 10.641}, "sites": [["Hf", "1a", 0, 0, 0], ["Ni", "1c", 0.5, 0.5, 0], ["Ni", "2e", 0, 0.5, 0.5], ["Ni", "2h", 0.5, 0.5, 0.3389], ["Ni", "4i", 0, 0.5, 0.1776], ["Ga", "2g", 0, 0, 0.3391]], "relaxed_in": "r²SCAN", "starting_structure": "a calculated one, made by putting other elements into a structure from the Materials Project or the Crystallography Open Database and relaxing it with the learned potential PET-OMat"}, "values": {"plasma_frequency_eV": 2.74, "rms_fermi_velocity_1e5_m_per_s": 2.28, "resistivity_times_mean_free_path_1e-16_ohm_m2": 19.0, "lowest_plasma_frequency_eV": 2.31, "highest_plasma_frequency_eV": 2.93, "resistivity_times_mean_free_path_along_best_axis_1e-16_ohm_m2": 16.3, "resistivity_times_mean_free_path_along_worst_axis_1e-16_ohm_m2": 28.5, "spin_polarisation_of_current_percent": 8}, "ground_state": {"method": "r²SCAN", "program": "dft", "energy_above_hull_meV_per_atom": 4, "magnetic_order": "ferromagnetic", "kind_of_order_is_decided_in_this_method": false}, "notes_on_the_results": {"notes": ["The plasma frequency is 2.93 eV in the ab plane and 2.31 along c, with a root mean square of 2.74.", "The resistivity times λ is 16.3 × 10⁻¹⁶ Ω m² in the ab plane and 28.5 along c, with a harmonic mean of 19.0.", "The mean plasma frequency is 2.02 eV for the majority spin and 1.85 eV for the minority spin, which add in squares. In these sums the two spins have 0.09 and 0.55 states per eV and atom, with root-mean-square velocities of 4.51 and 1.66 × 10⁵ m/s. With one relaxation time, the current's spin polarisation is 8%, in favour of the majority spin.", "The remaining notes are on the crystal's structure and ground state.", "The magnetic order is undecided, since the lowest states are too close to rank with confidence."]}, "run_times": {"this_property": ["r²SCAN single point with band energies, 3 runs (12 atoms, 784 k-points, spin-polarised): from 18 s (bands at 60 k-points) to 61 s (bands at 320 k-points) on 16 vCPUs (AMD EPYC), summing to 1.8 min.", "BoltzTraP2, band interpolation and Boltzmann transport, 2 runs (12 atoms, 21 bands): 5 s (60 irreducible k-points) and 6 s (164 irreducible k-points) on 4 vCPUs (Intel Xeon).", "Together these used 29 vCPU-minutes."]}}